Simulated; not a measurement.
{"material": "amorphous Be₀.₆Tb₀.₄O₁.₂ on GaN", "family": "amorphous insulators on GaN and silicon carbide", "design": {"channel": "GaN", "host": "Be", "guest": "Tb", "share": 0.4, "nitrogen": 0}, "what": "one cell of amorphous Be₀.₆Tb₀.₄O₁.₂", "formula": "Be33Tb22O66", "method": "Quenched from the melt with the learned potential PET-MAD, which also gave the vibrations, and relaxed with its cell in r²SCAN (our DFT code). The gap with vibrations is from one snapshot, so its difference from the gap at rest is noisy. A gap is at Γ. It passes over one filled level for every 20 anions, and up to as many empty ones that are spread over fewer than ten atoms. The optical permittivity is from r²SCAN in VASP.", "check_against_measurements": {"summary": "Barriers for holes were compared with 18 photoemission values from three groups, mostly of simple oxides on GaN. A change of insulator within one group's values was 0.63 eV off, against 1.03 eV for predicting no change, but among the metal oxides alone it was hardly better than predicting no change. Barriers for electrons failed the same check (1.6 eV off, no better than no change), and oxynitrides, the interface's own dipole and the other properties are unchecked.", "properties": {"barrier for holes": {"bar": "missed, with an error in a change of 0.63 eV, where 0.5 was allowed and predicting no change gives 1.03", "least_change_taken_as_resolved": "0.65 eV"}}, "failed": {"barrier for electrons": "an error in a change of 1.63 eV, against a bar of 0.50 and 1.60 for predicting no change"}}, "known_limit": "Against 12 measured cases on GaN and SiC, ten of this method's conduction edges were within about 0.8 eV, as often high as low. MgO's was about 3 eV too low, and that of an oxide of Al and Ti 1.5 eV too high. So a change in the barrier for electrons between insulators was no better than predicting none. Where our DFT code holds a lanthanide's 4f shell in the core, it uses pslibrary's PAW files with an added f projector. That projector was set by agreement with VASP, so a repeat in VASP isn't wholly independent.", "caveats": ["The learned potential treated Tb as Y. DFT has Tb with its 4f shell in the core, so the edges leave out any 4f levels.", "By our own rule, a cell is partly crystallised if its cations' strongest Bragg peak is over half a perfect crystal's. Glassy ones have 0.15 to 0.4 of it, and some lie between.", "The hybrid's gaps of these glasses can miss those of real films by about 2 eV either way. Silica's is 9.9 eV against a measured 8.9 (Afanas'ev and Stesmans, 2000), and MgO's barriers on GaN are 2.3 eV for holes and 0.1 for electrons, against a measured 1.2 and 2.8 (Supardan and colleagues, 2019)."], "quench_ps": 14.1, "partly_crystallised": false, "density_g_cm3": 5.962, "optical_permittivity_zz": 3.4, "gap_ev": {"r2scan": 3.912, "hse06": 4.975, "dielectric_dependent_pbe0": 6.117, "dielectric_dependent_pbe0_with_vibrations": 5.926}, "cations": {"Be": {"anions_around": 3.606, "median_bond_angstrom": 1.608}, "Tb": {"anions_around": 7.045, "median_bond_angstrom": 2.348}}, "largest_force_left_ev_angstrom": 0.053, "structure_from_learned_potential": {"lattice_angstrom": [[11.015, 0.0, 0.0], [0.0, 11.015, 0.0], [0.0, 0.0, 11.015]], "sites_fractional": [["O", 0.7682, 0.4383, 0.8158], ["O", 0.5879, 0.0292, 0.413], ["O", 0.8527, 0.6927, 0.8861], ["O", 0.4449, 0.0937, 0.6385], ["O", 0.6764, 0.0958, 0.9283], ["O", 0.1353, 0.2512, 0.9261], ["O", 0.0834, 0.6891, 0.8683], ["Tb", 0.9628, 0.9697, 0.5287], ["Tb", 0.7887, 0.0878, 0.7531], ["Tb", 0.6595, 0.6086, 0.8645], ["O", 0.8027, 0.8995, 0.8151], ["O", 0.417, 0.8728, 0.7257], ["O", 0.9751, 0.4237, 0.3822], ["O", 0.6343, 0.948, 0.6592], ["Be", 0.8616, 0.3949, 0.9174], ["O", 0.0186, 0.0547, 0.704], ["Be", 0.2444, 0.6722, 0.2899], ["Be", 0.4695, 0.5574, 0.285], ["Tb", 0.0276, 0.6505, 0.0612], ["Tb", 0.5452, 0.1841, 0.2975], ["O", 0.183, 0.2315, 0.6553], ["Tb", 0.6222, 0.302, 0.8968], ["Tb", 0.1125, 0.4124, 0.7915], ["Be", 0.297, 0.7871, 0.7209], ["Be", 0.4857, 0.3965, 0.4863], ["Tb", 0.17, 0.3632, 0.1], ["Be", 0.6336, 0.6681, 0.1777], ["Tb", 0.5336, 0.8681, 0.3287], ["O", 0.2825, 0.8118, 0.364], ["Be", 0.9593, 0.6043, 0.8449], ["Be", 0.3414, 0.7608, 0.4913], ["Be", 0.9979, 0.3714, 0.5152], ["Tb", 0.6571, 0.6766, 0.5191], ["O", 0.3804, 0.6441, 0.2254], ["Tb", 0.7494, 0.8769, 0.0167], ["Tb", 0.0139, 0.0282, 0.1255], ["Be", 0.2152, 0.4627, 0.4529], ["O", 0.6469, 0.2272, 0.704], ["O", 0.3071, 0.182, 0.0794], ["O", 0.0425, 0.8146, 0.4188], ["Tb", 0.1344, 0.1786, 0.3693], ["O", 0.5494, 0.2633, 0.4924], ["Be", 0.7977, 0.1416, 0.0095], ["O", 0.2026, 0.884, 0.7795], ["O", 0.7985, 0.0538, 0.1252], ["Be", 0.2709, 0.1917, 0.932], ["Tb", 0.4021, 0.5761, 0.0272], ["O", 0.2486, 0.7368, 0.5941], ["O", 0.806, 0.2968, 0.0092], ["Be", 0.2567, 0.3521, 0.6155], ["Be", 0.6645, 0.8502, 0.7592], ["O", 0.336, 0.3868, 0.4958], ["Be", 0.6839, 0.9765, 0.5135], ["Be", 0.8539, 0.4934, 0.4303], ["O", 0.3427, 0.2013, 0.3178], ["O", 0.7293, 0.8536, 0.4425], ["O", 0.9676, 0.4818, 0.9389], ["O", 0.8586, 0.4186, 0.568], ["Be", 0.4981, 0.9678, 0.6664], ["O", 0.9204, 0.0027, 0.3183], ["O", 0.4069, 0.2714, 0.9031], ["Be", 0.2151, 0.6426, 0.8797], ["Be", 0.34, 0.3436, 0.3465], ["O", 0.9505, 0.8019, 0.6623], ["O", 0.3771, 0.8817, 0.977], ["O", 0.1679, 0.7122, 0.1737], ["Tb", 0.87, 0.3451, 0.2123], ["Be", 0.4396, 0.8141, 0.86], ["Be", 0.5381, 0.192, 0.6151], ["Tb", 0.0553, 0.6585, 0.5534], ["O", 0.4376, 0.0095, 0.194], ["O", 0.6025, 0.6103, 0.3034], ["O", 0.5858, 0.4946, 0.5146], ["O", 0.1723, 0.5843, 0.3836], ["Tb", 0.2748, 0.8712, 0.1509], ["O", 0.992, 0.2236, 0.5174], ["O", 0.7919, 0.0706, 0.5518], ["Be", 0.0853, 0.4818, 0.3101], ["O", 0.5435, 0.2336, 0.0918], ["Be", 0.0126, 0.1923, 0.8767], ["O", 0.0288, 0.4894, 0.1773], ["O", 0.7483, 0.4258, 0.3523], ["Tb", 0.8674, 0.7974, 0.3128], ["O", 0.6748, 0.8031, 0.1898], ["O", 0.3018, 0.4168, 0.7339], ["O", 0.9294, 0.0935, 0.9382], ["Tb", 0.7542, 0.2633, 0.5038], ["O", 0.211, 0.5241, 0.9586], ["Be", 0.8384, 0.7655, 0.7484], ["O", 0.2996, 0.0704, 0.871], ["O", 0.7594, 0.1974, 0.3085], ["Be", 0.2539, 0.9394, 0.9071], ["O", 0.3628, 0.4086, 0.1085], ["Be", 0.4147, 0.2889, 0.0616], ["O", 0.9659, 0.5485, 0.7168], ["O", 0.5074, 0.4732, 0.8702], ["O", 0.48, 0.7632, 0.4858], ["O", 0.3408, 0.6944, 0.8472], ["O", 0.0273, 0.2226, 0.195], ["O", 0.8571, 0.6348, 0.4386], ["O", 0.6064, 0.6116, 0.0559], ["O", 0.589, 0.8132, 0.8821], ["Be", 0.6212, 0.4803, 0.3722], ["Be", 0.1681, 0.8823, 0.4148], ["Be", 0.8588, 0.4585, 0.7009], ["Be", 0.8153, 0.079, 0.2648], ["O", 0.4777, 0.4193, 0.3275], ["Be", 0.3976, 0.3934, 0.8262], ["O", 0.959, 0.2696, 0.7681], ["O", 0.1232, 0.439, 0.5658], ["Tb", 0.2564, 0.0473, 0.6705], ["O", 0.1972, 0.3761, 0.3178], ["O", 0.9205, 0.8222, 0.1097], ["Tb", 0.4721, 0.0637, 0.9911], ["Tb", 0.0197, 0.8906, 0.8368], ["Be", 0.3152, 0.1104, 0.2074], ["O", 0.1907, 0.0319, 0.2331], ["O", 0.7098, 0.7188, 0.7021], ["Be", 0.0386, 0.1961, 0.655], ["O", 0.1414, 0.929, 0.0036], ["O", 0.1631, 0.0058, 0.4866]]}, "structure_after_r2scan": {"lattice_angstrom": [[10.869, -0.222, -0.02], [-0.222, 11.277, 0.211], [-0.02, 0.211, 11.029]], "sites_fractional": [["O", 0.771, 0.4402, 0.8123], ["O", 0.5885, 0.029, 0.4177], ["O", 0.8644, 0.6851, 0.8791], ["O", 0.4482, 0.0941, 0.643], ["O", 0.6713, 0.0913, 0.9301], ["O", 0.1325, 0.2486, 0.9249], ["O", 0.0904, 0.6853, 0.8818], ["Tb", 0.9592, 0.9609, 0.5327], ["Tb", 0.7919, 0.0833, 0.7531], ["Tb", 0.6672, 0.6096, 0.8717], ["O", 0.8033, 0.8924, 0.8176], ["O", 0.4159, 0.877, 0.7305], ["O", 0.9729, 0.4229, 0.3796], ["O", 0.6356, 0.9479, 0.6634], ["Be", 0.8623, 0.3943, 0.9153], ["O", 0.0159, 0.0512, 0.7057], ["Be", 0.2423, 0.6464, 0.2705], ["Be", 0.4689, 0.5548, 0.2889], ["Tb", 0.0098, 0.6528, 0.0645], ["Tb", 0.5439, 0.1843, 0.2982], ["O", 0.1841, 0.231, 0.6563], ["Tb", 0.6232, 0.3008, 0.8865], ["Tb", 0.1186, 0.4073, 0.7826], ["Be", 0.2947, 0.7927, 0.725], ["Be", 0.4876, 0.3901, 0.4823], ["Tb", 0.1657, 0.364, 0.0923], ["Be", 0.629, 0.6771, 0.1841], ["Tb", 0.5229, 0.874, 0.3356], ["O", 0.2965, 0.8372, 0.3713], ["Be", 0.971, 0.5988, 0.8439], ["Be", 0.3397, 0.7661, 0.4945], ["Be", 0.9997, 0.3738, 0.5141], ["Tb", 0.6561, 0.6722, 0.5196], ["O", 0.3779, 0.6345, 0.2243], ["Tb", 0.735, 0.8911, 0.0198], ["Tb", 0.0115, 0.0345, 0.1231], ["Be", 0.2172, 0.4578, 0.4503], ["O", 0.6541, 0.225, 0.6997], ["O", 0.3032, 0.1825, 0.0802], ["O", 0.0476, 0.8202, 0.4131], ["Tb", 0.1253, 0.1785, 0.3674], ["O", 0.5505, 0.2614, 0.4893], ["Be", 0.7934, 0.1425, 0.0097], ["O", 0.2016, 0.884, 0.784], ["O", 0.7925, 0.0582, 0.1302], ["Be", 0.2669, 0.1915, 0.9332], ["Tb", 0.409, 0.5735, 0.0252], ["O", 0.2459, 0.7405, 0.5993], ["O", 0.8041, 0.2929, 0.0031], ["Be", 0.2645, 0.3468, 0.6137], ["Be", 0.6632, 0.8462, 0.7612], ["O", 0.3368, 0.3807, 0.4916], ["Be", 0.6858, 0.9767, 0.5169], ["Be", 0.8545, 0.4939, 0.4244], ["O", 0.337, 0.2033, 0.3169], ["O", 0.7351, 0.8569, 0.4507], ["O", 0.9716, 0.4775, 0.9404], ["O", 0.8613, 0.423, 0.5666], ["Be", 0.4997, 0.9716, 0.6715], ["O", 0.9221, 0.0085, 0.319], ["O", 0.4052, 0.2728, 0.9029], ["Be", 0.2193, 0.6365, 0.8831], ["Be", 0.3388, 0.3424, 0.342], ["O", 0.9519, 0.796, 0.6618], ["O", 0.3777, 0.8869, 0.9808], ["O", 0.1667, 0.707, 0.1685], ["Tb", 0.8655, 0.3471, 0.2053], ["Be", 0.4394, 0.817, 0.866], ["Be", 0.5417, 0.1927, 0.614], ["Tb", 0.0576, 0.6587, 0.5458], ["O", 0.4333, 0.0185, 0.1978], ["O", 0.602, 0.6122, 0.3082], ["O", 0.5878, 0.4885, 0.5127], ["O", 0.1759, 0.5786, 0.3788], ["Tb", 0.2692, 0.8743, 0.1552], ["O", 0.9904, 0.2295, 0.5181], ["O", 0.7957, 0.0702, 0.5516], ["Be", 0.0858, 0.4758, 0.3063], ["O", 0.5455, 0.2393, 0.0908], ["Be", 0.009, 0.1907, 0.8749], ["O", 0.031, 0.4885, 0.1737], ["O", 0.7472, 0.4268, 0.3462], ["Tb", 0.8648, 0.8052, 0.3128], ["O", 0.6606, 0.8119, 0.1945], ["O", 0.3127, 0.4136, 0.7253], ["O", 0.9219, 0.0942, 0.9393], ["Tb", 0.7621, 0.2617, 0.503], ["O", 0.2241, 0.5087, 0.94], ["Be", 0.8385, 0.7614, 0.7478], ["O", 0.2936, 0.0734, 0.8745], ["O", 0.763, 0.1989, 0.3092], ["Be", 0.2528, 0.9404, 0.91], ["O", 0.3638, 0.4052, 0.1071], ["Be", 0.4147, 0.2904, 0.0609], ["O", 0.9769, 0.5474, 0.716], ["O", 0.5121, 0.4737, 0.875], ["O", 0.4794, 0.754, 0.4908], ["O", 0.3437, 0.6988, 0.8556], ["O", 0.0229, 0.2252, 0.1905], ["O", 0.8597, 0.6341, 0.4306], ["O", 0.6173, 0.6162, 0.0641], ["O", 0.5878, 0.8072, 0.8854], ["Be", 0.6232, 0.481, 0.3709], ["Be", 0.1738, 0.898, 0.4108], ["Be", 0.862, 0.4625, 0.6974], ["Be", 0.8155, 0.0835, 0.2675], ["O", 0.4781, 0.4187, 0.3246], ["Be", 0.3979, 0.3963, 0.8294], ["O", 0.9578, 0.262, 0.7625], ["O", 0.1257, 0.4379, 0.564], ["Tb", 0.254, 0.0499, 0.6727], ["O", 0.1953, 0.3761, 0.3156], ["O", 0.9105, 0.8265, 0.1059], ["Tb", 0.4657, 0.0721, 0.9956], ["Tb", 0.0164, 0.8808, 0.8445], ["Be", 0.3101, 0.1118, 0.2101], ["O", 0.1849, 0.0304, 0.2377], ["O", 0.7051, 0.7198, 0.7043], ["Be", 0.0375, 0.1937, 0.6538], ["O", 0.1382, 0.93, 0.0069], ["O", 0.1603, 0.0117, 0.489]]}, "run_times": ["r²SCAN and HSE06 on the channel's crystal in our DFT code (4 atoms): 11 s on 16 vCPUs (Intel Xeon).", "melt, quench and vibrations of the glass with PET-MAD, 6 runs (121 atoms): 1,075 to 2,117 s each on 4 vCPUs (Intel Xeon).", "r²SCAN relaxation of the glass in our DFT code, 6 runs (121 atoms): 95 to 369 s each on 16 vCPUs (AMD EPYC, Intel Xeon).", "levels of the glass in our DFT code, once with HSE06 and twice with dielectric-dependent PBE0, 6 runs (121 atoms): 212 to 403 s each on 16 vCPUs (AMD EPYC, Intel Xeon).", "melt and quench of the insulator on the channel with PET-MAD, 10 runs (298 atoms): 808 to 1,877 s each on 16 vCPUs (AMD EPYC, Intel Xeon).", "r²SCAN relaxation of the stack in our DFT code, 10 runs (388 atoms): 282 to 616 s each on 16 vCPUs (AMD EPYC, Intel Xeon)."]}